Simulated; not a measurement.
{"formula": "BiMnO3", "space_group": "C2/c", "property": "relaxed structure and ground state", "method": {"name": "PBE+D3", "program": "dft", "in_general": "The crystal is relaxed with density functional theory in a plane-wave PAW code, using PBE+D3, with spin. That is PBE, a GGA functional, with the D3(BJ) correction for dispersion forces. DFT starts from a learned potential's guess (PET-MAD or PET-OMat) where that lies near the starting structure, and from the starting structure too where the guess goes far. A few collinear magnetic orders are tried wherever a moment survives, and the relaxation keeps the starting symmetry unless such an order lowers it. All this is at 0 K, for perfectly ordered crystals, without zero-point energy, spin–orbit coupling or a Hubbard U.", "caveats": ["The ground state's runs didn't search the filling of the open d or f shell, so a state of lower energy, perhaps with a gap, may have been missed."]}, "structure": {"cell": {"a": 9.562, "b": 5.537, "c": 9.702, "beta": 108.78}, "sites": [["Bi", "8f", 0.1334, 0.2169, 0.6274], ["Mn", "4c", 0.25, 0.25, 0], ["Mn", "4e", 0, 0.2361, 0.25], ["O", "8f", 0.0889, 0.1945, 0.085], ["O", "8f", 0.1534, 0.4633, 0.3731], ["O", "8f", 0.1478, 0.0331, 0.8419]], "relaxed_in": "PBE+D3", "starting_structure": "a calculated one from the Materials Project", "before_relaxation": {"space_group": "C2/c", "cell": {"a": 9.709, "b": 5.7, "c": 10, "beta": 110.85}, "sites": [["Bi", "8f", 0.137, 0.2177, 0.6236], ["Mn", "4c", 0.25, 0.25, 0], ["Mn", "4e", 0, 0.213, 0.25], ["O", "8f", 0.096, 0.1747, 0.079], ["O", "8f", 0.1464, 0.4334, 0.3716], ["O", "8f", 0.1494, 0.0433, 0.8344]]}}, "values": {"volume_Å3_per_atom": 12.16, "density_g_per_cm3": 8.52, "formation_energy_eV_per_atom": -1.475, "band_gap_eV": 0.0, "magnetic_order": "ferromagnetic", "net_spin_moment_μB_per_formula_unit": 4.0, "largest_atomic_spin_moment_μB": 3.43}, "notes_on_the_results": {"notes": ["Relaxed BiMnO₃: space group C2/c, 20 atoms in the primitive cell, 12.16 Å³ per atom, 8.52 g/cm³", "Neighbours: Bi has 8 O at 2.27 to 2.98 Å [2 more O at 3.14 to 3.21 Å]. Mn1 has 6 O (2 at 1.95, 2 at 1.99 and 2 at 2.04 Å) [MnO₆ octahedron, angles 84 to 96°]. Mn2 has 6 O (2 at 2.01 and 4 at 2.05 Å) [MnO₆ octahedron, angles 82 to 102°]. O1 has 2 Mn at 1.99 and 2.05 Å (151° apart) and 2 Bi at 2.33 and 2.44 Å. O2 has 2 Mn at 2.01 and 2.04 Å (162° apart) and 3 Bi (1 at 2.27, 1 at 2.88 and 1 at 2.93 Å). O3 has 2 Mn at 1.95 and 2.05 Å (153° apart) and 3 Bi (1 at 2.28, 1 at 2.67 and 1 at 2.98 Å). The shortest Bi–Mn distance is 3.21 Å, Bi–Bi 3.78 Å and Mn–Mn 3.89 Å.", "Formation energy: −1.475 eV per atom, from rhombohedral Bi (space group R-3m), antiferromagnetic γ-Mn (space group I4/mmm, not its usual form) and O₂ molecules.", "Magnetism: ferromagnetic, with a net moment of 4.00 μB per formula unit (μ₀M = 0.767 T). The pairs that O bridges at over 140° are Mn–O–Mn at 3.89 to 4.00 Å (151 to 162°). The moments within atomic spheres, whose radii are about 0.4 of each atom's shortest bond and so grow with it, are Mn1 3.12, Mn2 3.43, O1 0.04, O2 0.06, O3 0.04 μB.", "This is the lowest state found from 15 collinear starts. On the structure relaxed from parallel spins, rougher runs with fewer k-points give the states these energies in meV per Mn, by the share of pairs that are opposed: parallel, 0; none of Mn1–Mn2 at 3.89 Å, half at 3.92 Å, none at 4.00 Å and 3/8 of Mn2–Mn2 at 5.52 Å, +12.6; half of Mn1–Mn2 at 3.89 Å, half at 3.92 Å, half at 4.00 Å and 1/4 of Mn2–Mn2 at 5.52 Å, +44; all of Mn1–Mn2 at 3.89 Å, all at 3.92 Å, all at 4.00 Å and none of Mn2–Mn2 at 5.52 Å, +236. With each relaxed and with the full k-points, the best other state lies 8.1 meV per Mn higher. The best other state turns over less often than the simplest orders do, as with two layers up and two down, or unevenly, as with one spin in four. The lowest of those simplest orders lies at +24 meV per Mn with the full k-points. The list leaves out further states, from +47 up.", "Band gap (PBE+D3): none, as the valence and conduction bands overlap, by at least 0.35 eV. The density of states at the Fermi level, averaged over about 0.1 eV, is 0.13 per eV per atom. Its spin polarisation is 100%, in favour of the majority spin. It is a half-metal: the minority spin has a gap of 2.34 eV, with the Fermi level 2.08 eV above the gap's lower edge."]}, "run_times": {"this_calculation": ["PBE+D3 single point, 8 runs (20 atoms, spin-polarised): from 14 s to 21 s (both of those: 96 k-points, light settings) on 4 vCPUs (Intel Xeon), summing to 2.4 min.", "PBE+D3 single point, 18 runs (spin-polarised): from 5 s (20 atoms, 108 k-points, light settings) to 3.1 min (80 atoms, 120 k-points) on 16 vCPUs, summing to 8.4 min.", "PBE+D3 relaxation, 5 runs (spin-polarised): from 27 s (20 atoms, 160 k-points, 8 steps) to 2.0 min (40 atoms, 80 k-points, 13 steps) on 16 vCPUs, summing to 5.5 min.", "PBE+D3 single point with band energies, 4 runs (20 atoms, 480 k-points, spin-polarised): from 21 s (bands at 15 k-points) to 96 s (bands at 242 k-points) on 16 vCPUs, summing to 3.1 min.", "s-dftd3, D3 dispersion energies at several volumes (20 atoms): 1 s on 4 vCPUs (AMD EPYC).", "Together these used 4.7 vCPU-hours."]}}